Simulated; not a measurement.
{"film": "amorphous In–Ga–Zn oxide (In:Ga:Zn = 1:4:1)", "defect": "one added H", "method": "Plane-wave PAW DFT in VASP 6.6.1, with the potentials In_d, Ga_d_GW, Zn, O and H, at 450 eV, in a periodic amorphous cell of about 72 metal atoms, made self-consistent at the one k-point (¼, ¼, ¼). Each run begins with a rough one in PBEsol, which in a charged cell gives a BRMIX warning, as it starts from neutral atoms. Every run is a single point at a structure that r²SCAN relaxed in our DFT code, in a cell that a learned potential had quenched. A defect's structure is a minimum from a search about one site. It needn't be the lowest there, nor its charge the stable one. The cell has one defect for about 100 O, and a uniform background cancels any charge. Its O are matched to the perfect film's by the least movement, which also names any vacant site, and a distance from the defect is from the nearest of that site and its H. r²SCAN and LAK are meta-GGAs, and HSE06 is a screened hybrid. A quadrupole coupling, as NMR sees it, is C_Q = eQV_zz/h, where V_zz is the largest principal value in size of the electric field gradient at the nucleus, with the atoms at rest and no spin. η is that tensor's asymmetry, from 0 to 1, and near 1 the sign of C_Q means little. Q is 2.85783 for ²H, −25.58 for ¹⁷O, 772 for ¹¹⁵In, 107 for ⁷¹Ga and 122 for ⁶⁷Zn, in mb (Pyykkö, Mol. Phys. 116, 1328, 2018), the last good to 8%. The cores are frozen, so their polarisation is left out. The atoms described are any H, any hydroxyl's O, the nearest metal to any H on metal and, where electrons are trapped, the nearby metal or pair of metals whose spheres gain most s electrons in r²SCAN. Beside an H, those must also match the metals that hold the electrons in our DFT code. If that leaves no O or no metal, the most changed one is added, which is that within 4 Å whose 1s level the defect moves most, up or down. In, Ga and Zn count as bonded to O within 2.65, 2.35 and 2.5 Å, and to H within 2.45, 2.2 and 2.25, and H to O within 1.3.", "film's_making": "The film is modelled by 8 cubic, periodic and stoichiometric cells of 174 atoms, with no surface and no hydrogen of their own. A learned potential cooled each from a melt, at 10 K/ps from 1,900 to 700 K, at no pressure. r²SCAN relaxed the cells to zero pressure, though a cube keeps a shear stress of about 1 GPa, and aged them: it put a vacancy (neutral, and +2) or a proton at each O, or a hydride beside each metal atom, relaxed, undid that and relaxed again, and kept any form that was over 0.04 eV lower with no O–O or metal–metal bond. A wider search can still find lower ones. A sputtered or ALD film isn't made so, and its structure may differ.", "known_errors": "Against PySCF's r²SCAN with all electrons in 11 small molecules, the gradients at In, Ga and Zn were on average 10 to 12% too small with the usual potentials, and 2 to 4% with semicore ones, which free the next s and p shells. With either they were about 4% too small at O, and 3% too large at H. In four cells of amorphous InGaZnO₄, semicore potentials raised In's by 10%, Ga's by 9% and Zn's by 4%. No value here is corrected for that. In five defects' cells with the usual potentials, a cutoff of 600 eV or four k-points moved an element's in r²SCAN by under 1% on average. No larger cell was tried, and no second code has repeated a film.", "lab_check": "Against seven measured couplings of Zn, Ga and O in crystalline oxides and hydroxides, r²SCAN's median miss was 20%, which misses our bar of 15%, LAK's 20% and HSE06's 18%. r²SCAN's were 20 to 26% too small at three Ga, 43% at the one Zn, and up to 17% too large at three O. With semicore potentials, which we tried afterwards, its median miss was 18%. We found none at In or H, or in a film.", "series": "Quadrupole couplings: added H atoms in amorphous In–Ga–Zn oxide (In:Ga:Zn = 1:4:1)", "cell": {"name": "cell 5, site 136", "atoms_with_no_defect": "In12 Ga48 Zn12 O102", "side_Å": 12.86, "film's_density_g/cm³": 5.53}, "charge": "+1", "hydrogen_is": "a hydroxyl", "atoms_within_4_Å_of_the_defect_or_described_below,_by_their_numbers_in_this_cell,_xyz_in_Å": "H 174: 0.00 0.00 0.00; O 153: -0.71 -0.61 -0.37; O 148: 1.23 0.88 0.39; Ga 27: -2.18 -0.25 0.66; Ga 40: 2.32 -0.24 -0.52; Zn 66: 0.00 0.61 -2.43; O 75: 1.35 -0.85 -2.00; Zn 65: -0.10 -2.24 -1.39; O 74: 2.38 -1.64 0.68; O 111: -1.23 2.12 -1.79; O 136: -2.52 1.53 0.80; Ga 54: 1.49 2.63 0.71; O 80: -1.84 -0.63 2.47; Zn 68: 2.06 -0.63 2.45; O 109: 0.99 0.55 3.48; Ga 14: -0.81 0.43 3.61; Ga 41: -2.57 2.66 -0.66; O 112: -3.54 -1.33 0.03; O 137: 0.02 3.73 0.76; O 84: 0.99 2.19 -3.13", "nuclei": [{"nucleus": "²H of atom 174", "is": "a hydroxyl's H", "neighbours_(and_how_many_O_each_metal_has)": "nearest O at 1.008 and 1.56 Å; its O has Ga at 1.83 Å (4 O), Zn at 2.01 Å (5 O)", "C_Q_MHz": {"r²SCAN": 0.168, "LAK": 0.165, "HSE06": 0.168}, "η": {"r²SCAN": 0.18, "LAK": 0.19, "HSE06": 0.18}}, {"nucleus": "¹⁷O of atom 153", "is": "a hydroxyl's O", "neighbours_(and_how_many_O_each_metal_has)": "Ga at 1.83 Å (4 O), Zn at 2.01 Å (5 O); H at 1.008 Å", "from_the_defect_Å": 1.01, "in_the_perfect_film": "Ga at 1.78 Å (4 O), Zn at 1.91 Å (5 O), Zn at 2.02 Å (5 O)", "moved_from_there_Å": 0.3, "in_the_perfect_film_in_r²SCAN": {"C_Q_MHz": 5.24, "η": 0.81}, "C_Q_MHz": {"r²SCAN": 5.42, "LAK": 5.23, "HSE06": 5.6}, "η": {"r²SCAN": 0.47, "LAK": 0.6, "HSE06": 0.44}}, {"nucleus": "⁶⁷Zn of atom 66", "is": "the most changed metal within 4 Å", "neighbours": "O at 1.96, 1.99, 2.04 and 2.04 Å; nearest metal Ga at 2.66 Å", "from_the_defect_Å": 2.51, "in_the_perfect_film": "O at 2.02, 2.03, 2.06, 2.07 and 2.14 Å; nearest metal Ga at 2.72 Å", "moved_from_there_Å": 0.26, "in_the_perfect_film_in_r²SCAN": {"C_Q_MHz": 17.6, "η": 0.68}, "C_Q_MHz": {"r²SCAN": -9.9, "LAK": -10.3, "HSE06": -10.2}, "η": {"r²SCAN": 0.61, "LAK": 0.62, "HSE06": 0.62}}], "other_atoms_within_4_Å": {"columns": "the atom (and its neighbours), its distance from the defect in Å, C_Q in MHz in the perfect film in r²SCAN, the same here in r²SCAN, LAK and HSE06, and η here in r²SCAN", "rows": ["O 148 (Ga2, was Ga2Zn) 1.56 5.15 -4.44 -4.14 -4.66 0.86", "Ga 27 (4 O) 2.29 -23.9 10.9 10.9 11.2 0.98", "Ga 40 (4 O) 2.39 -16.9 -7.4 -7.4 -7.8 0.70", "O 75 (Ga2Zn2) 2.55 -2.72 1.73 1.60 1.86 0.63", "Zn 65 (5 O) 2.64 -14.6 9.9 10.2 10.2 0.09", "O 74 (Ga2Zn2) 2.97 3.81 4.36 4.13 4.46 0.27", "O 111 (Ga2Zn) 3.03 -4.72 -4.93 -4.66 -5.10 0.98", "O 136 (InGa2) 3.05 5.71 5.66 5.30 5.88 0.53", "Ga 54 (4 O) 3.10 -21.1 -18.5 -18.5 -19.3 0.77", "O 80 (Ga3) 3.14 6.02 5.91 5.52 6.10 0.56", "Zn 68 (4 O, was 5 O) 3.26 -21.4 24.7 25.1 25.1 0.70", "O 109 (Ga2Zn) 3.66 6.15 6.15 5.82 6.29 0.34", "Ga 14 (4 O) 3.73 -12.8 -11.8 -11.8 -12.4 0.52", "Ga 41 (4 O) 3.76 9.8 9.8 9.9 10.3 0.15", "O 112 (InGa2Zn) 3.78 -4.16 -4.45 -4.27 -4.59 0.46", "O 137 (In2Ga) 3.80 5.67 5.51 5.12 5.76 0.26", "O 84 (Ga2Zn) 3.94 4.79 4.51 4.19 4.65 0.91"]}, "run_times": ["r²SCAN ground state, with core levels and field gradients, in VASP, 2 runs (174 to 175 atoms): 490 to 559 s each on 16 vCPUs (Intel Xeon).", "LAK ground state, with core levels and field gradients, in VASP (175 atoms): 995 s on 16 vCPUs (AMD EPYC).", "HSE06 ground state, with core levels and field gradients, in VASP (175 atoms): 4,517 s on 16 vCPUs (Intel Xeon)."]}